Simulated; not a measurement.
{"formula": "CuNpCl6", "space_group": "C2/m", "property": "Bader charges", "method": {"name": "r²SCAN+U+rVV10 (U = 3 eV on Cu), with Bader's analysis of the density", "program": "our DFT code", "known_error": "In our tests on over 100 crystals, our DFT code's and VASP's mean charges of an element differed by 0.01 e in the median, and by about 0.3 e at most, in perchlorates, where our DFT code's match a calculation with all the electrons."}, "notes": ["A Bader charge is not an oxidation state: in a salt it's usually smaller, and in an alloy it also counts how the atoms share the space.", "Our own script averages the atoms' charges, and gives any maximum of the density on a bond between two like atoms of a non-metal or metalloid to those atoms.", "The values leave out spin–orbit coupling.", "The remaining notes are on the crystal's structure and ground state.", "A partly filled 5f shell has several states in r²SCAN, and a calculation can end in one that is up to 0.1 eV per atom above the lowest, with another gap and another ranking of the magnetic orders.", "The ground state's moments on neptunium are the spins alone, without the orbital moments that spin–orbit coupling brings. The real moments on neptunium, and their order, may be quite different, or they may vanish.", "r²SCAN puts the filled 5f levels of neptunium too high and the empty ones too low, so the real gap may be much wider than r²SCAN's, as it was by 1.5 to 2 eV in our tests of three dioxides.", "With spin–orbit coupling a gap in r²SCAN+U+rVV10 is usually too narrow, so it needn't be nearer the real one than the gap without.", "r²SCAN+U+rVV10 can choose the wrong magnetic order, or give one to a crystal that really has none."], "structure": {"cell": {"a": 6.436, "b": 10.628, "c": 6.437, "beta": 111.13}, "sites": [["Cu", "2a", 0, 0, 0], ["Np", "2d", 0, 0.5, 0.5], ["Cl", "4i", 0.2653, 0, 0.7424], ["Cl", "8j", 0.2161, 0.1585, 0.2245]], "relaxed_in": "r²SCAN+U+rVV10 (U = 3 eV on Cu)", "starting_structure": "a calculated one from the Alexandria database"}, "values": {"mean_charges_e": {"Cu": 1.01, "Np": 2.32, "Cl": -0.56}, "mean_basin_volumes_Å3": {"Cu": 10.9, "Np": 18.4, "Cl": 29.3}}, "ground_state": {"method": "r²SCAN+U+rVV10", "program": "our DFT code", "energy_above_hull_meV_per_atom": 33, "magnetic_order": "antiferromagnetic"}, "run_times": {"this_property": ["Our DFT code, r²SCAN+U+rVV10 single point with Bader charges (16 atoms, 100 k-points, spin-polarised): 4.7 min on 16 vCPUs (Intel Xeon)."]}}